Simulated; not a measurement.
{"material": "amorphous SiO₂/largely crystalline HfO₂ with an oxide layer of 50% B and 50% In", "family": "dipole layers between amorphous silica and largely crystalline hafnia", "design": {"dopant": "B", "codopant": "In", "share": 50}, "added_cations_1e14_per_cm2": {"B": 3.63, "In": 3.63}, "method": "Learned potentials made this structure. NEP89 quenched the two films, and PET-MAD relaxed them, and then, with every mass set to 25 u, melted the middle of the stack at 5000 K, held it at 3200 K for 4.5 ps, cooled it to 1400 K in 9 ps and then to 100 K, and relaxed it. r²SCAN at 500 eV (PAW, Γ point, dipole correction) then relaxed it for up to 12 steps, towards 0.12 eV/Å. Atoms tagged 0 stayed where the potentials put them, and those tagged 2 moved as one body. The undoped stacks' and crystalline oxides' values were calculated beforehand in the DFT code, with the same PAW files. A threshold shift is the vacuum step of a blank, which is the same stack with a layer of HfO₂, less this stack's.", "check_against_measurements": "This method missed its check: for six elements, differences between mean shifts were 0.32 V off, where 0.25 was allowed and predicting no change gives 0.44. That supports a large change's direction, and not its size. The other quantities are unchecked. No measured shift was compared for B. No measured shift was compared for In.", "limits": "There is no silicon channel, gate metal or fixed charge, and the layer was put at the interface by hand. The potentials have no explicit long-range electrostatics. PET-MAD's energies favour large dipoles more than r²SCAN's do, so it probably exaggerates differences between layers. The slab's free faces can set its gap. The melt's height is fixed by an assumed volume for each oxide, which the added thickness mostly repeats.", "note": "This is one small glass. Its step scatters from glass to glass by 0.6 to 1.2 V, depending on the layer, so only the mean of many is a prediction. A state's shares are as the DFT code divides it among the atoms, and another division would give other shares.", "zero_of_the_shifts": "The blank only adds HfO₂ to HfO₂, which should shift nothing, yet its vacuum step lies 0.26 ± 0.05 V from that of the stack with no layer, for an unknown cause. So the zero of these shifts is unsure by about that much, and those from the blank were mostly more negative than the measured ones. This layer's mean shift is negative from the blank and positive from the stack with no layer, so the calculation doesn't show which way it moves a threshold.", "threshold_shift_of_all_cells_V": {"mean": -0.071, "standard_error": 0.074, "cells": 126, "mean_from_the_stack_with_no_layer": 0.189}, "r2SCAN": {"vacuum_step_hafnia_less_silica_eV": -2.763, "slab_gap_eV": 3.546, "highest_filled_state_shares": {"O": 0.94, "Si": 0.01, "Hf": 0.0, "In": 0.02, "B": 0.03}, "lowest_empty_state_shares": {"O": 0.4, "Si": 0.0, "Hf": 0.6, "In": 0.0, "B": 0.0}, "threshold_shift_V": 1.534, "largest_force_left_eV_per_angstrom": 0.093, "dopants": {"B": {"effective_coordination_number": 2.96, "oxygen_bond_angstrom": 1.369, "share_of_its_oxygens_on_Si": 0.18, "share_of_its_oxygens_on_Hf": 0.45}, "In": {"effective_coordination_number": 3.88, "oxygen_bond_angstrom": 2.059, "share_of_its_oxygens_on_Si": 0.53, "share_of_its_oxygens_on_Hf": 0.33}}, "Si_O_Si_bridges": 42, "oxygens_on_one_Si": 12, "O_O_bonds": 0}, "structure_from_the_learned_potentials": {"cell_angstrom": [10.5, 10.5, 29.0], "elements": "O Si O O Si Si O O O O O Si O Si O Si O O Si O O O O Si Si O Si O Si O Si O O O Si Si O O Si O O O Si O Si O Si Si Si O O O Si Si O O O Si O O O O O O O Si O O O O O O O O O Hf Hf O O O O O O O O Hf O O O O O O O Hf O O O O O O Hf Hf O O O O Hf O Hf Hf O O O Hf Hf O O O O Hf O O O Hf O Hf O O O Hf Hf Hf O Hf O Hf O Hf Hf Hf Hf O O Hf In In O O In O O B O O O O O B B O O O In B", "tags": "10000011001001100010110110111100101010111001000100110000111000100000101021221112222212211222121221111221111112211112122111212222222222111122111111111111111111111111", "positions_angstrom": [[8.413, 9.352, 9.687], [5.124, 1.172, 6.272], [5.323, 3.706, 8.61], [8.865, 1.651, 5.975], [7.66, 2.62, 6.494], [10.136, 1.412, 6.945], [8.124, 1.144, 12.115], [5.516, 1.296, 12.784], [8.237, 4.099, 6.242], [4.528, 6.225, 8.616], [0.514, 7.792, 12.401], [8.641, 9.618, 8.102], [7.549, 8.554, 5.251], [6.596, 3.674, 14.658], [6.754, 3.806, 13.064], [0.167, 6.698, 8.636], [8.772, 8.165, 7.4], [3.753, 8.69, 9.077], [2.843, 9.989, 9.504], [9.89, 0.076, 7.824], [8.837, 3.69, 10.177], [4.462, 0.868, 17.524], [0.75, 8.021, 7.84], [0.168, 6.422, 11.637], [1.142, 9.156, 11.886], [2.434, 0.303, 8.136], [7.22, 8.709, 10.607], [7.816, 7.887, 11.845], [2.053, 4.205, 10.914], [3.371, 4.328, 10.03], [5.025, 7.752, 8.661], [9.002, 6.321, 5.432], [6.289, 1.892, 10.332], [10.246, 2.674, 7.974], [9.716, 1.063, 11.805], [6.013, 2.256, 8.807], [0.064, 10.299, 12.303], [3.163, 4.462, 7.213], [10.048, 2.831, 9.583], [1.577, 5.639, 11.45], [6.337, 9.923, 11.188], [3.552, 1.296, 5.892], [1.809, 5.321, 6.911], [3.508, 0.536, 10.515], [9.44, 5.14, 6.46], [1.423, 5.681, 8.464], [2.34, 0.419, 6.526], [1.276, 2.679, 13.382], [8.935, 7.883, 5.792], [7.305, 10.165, 7.378], [1.561, 9.328, 10.335], [10.292, 2.359, 12.68], [4.047, 4.688, 8.605], [1.264, 8.144, 6.291], [5.156, 1.198, 7.91], [0.493, 4.634, 6.19], [6.248, 7.808, 9.703], [6.551, 0.963, 11.63], [9.991, 1.33, 10.248], [9.471, 5.82, 7.938], [0.996, 1.225, 6.121], [10.416, 8.448, 5.387], [9.622, 5.606, 12.504], [2.024, 6.709, 6.044], [6.22, 2.295, 5.782], [6.49, 9.203, 6.33], [7.465, 2.416, 8.098], [5.609, 8.139, 7.185], [10.208, 6.912, 10.144], [2.268, 9.375, 6.004], [0.944, 3.458, 10.062], [5.518, 10.246, 5.595], [4.39, 5.194, 23.699], [10.23, 10.115, 18.776], [6.874, 10.443, 21.932], [8.349, 3.444, 23.319], [4.914, 2.805, 16.817], [9.878, 7.327, 18.502], [9.984, 4.25, 17.352], [1.624, 3.44, 21.933], [4.392, 8.692, 23.696], [6.871, 3.444, 21.936], [9.596, 3.452, 21.731], [4.392, 1.693, 23.696], [5.373, 4.638, 15.32], [5.759, 5.194, 22.226], [4.349, 10.445, 21.739], [6.066, 2.268, 15.3], [7.994, 8.987, 19.913], [1.624, 6.94, 21.935], [1.95, 1.688, 23.746], [9.644, 1.696, 23.685], [0.889, 3.632, 14.606], [0.511, 5.191, 22.218], [0.129, 1.681, 20.154], [7.204, 8.695, 23.747], [1.949, 5.188, 23.748], [8.394, 4.847, 19.39], [5.823, 1.568, 20.139], [1.481, 3.021, 18.379], [4.356, 0.107, 19.523], [0.514, 8.689, 22.216], [4.346, 6.946, 21.741], [2.104, 1.352, 13.857], [5.185, 8.702, 19.922], [3.014, 2.721, 16.143], [8.78, 0.288, 19.889], [2.443, 5.537, 16.566], [8.372, 7.053, 19.659], [0.514, 1.69, 22.215], [7.205, 1.692, 23.746], [8.01, 4.117, 15.328], [4.317, 6.901, 17.148], [0.398, 8.693, 17.402], [6.544, 3.425, 19.516], [1.95, 8.692, 23.747], [2.99, 1.663, 19.98], [6.873, 6.943, 21.937], [1.627, 10.441, 21.93], [1.395, 3.938, 16.471], [2.583, 9.762, 19.184], [8.188, 6.762, 15.937], [9.642, 5.196, 23.692], [9.986, 3.589, 19.369], [9.644, 8.692, 23.687], [8.35, 6.942, 23.32], [4.344, 3.449, 21.741], [9.597, 6.944, 21.731], [7.202, 5.193, 23.749], [3.095, 3.439, 23.325], [8.35, 10.442, 23.317], [5.761, 1.693, 22.225], [9.6, 10.444, 21.731], [3.096, 10.44, 23.322], [3.313, 5.689, 19.481], [8.143, 5.111, 17.023], [6.708, 3.736, 17.58], [4.948, 6.798, 19.199], [3.096, 6.939, 23.325], [5.762, 8.694, 22.224], [1.494, 0.858, 18.832], [0.781, 4.837, 20.158], [5.863, 5.228, 20.206], [2.861, 3.81, 19.864], [8.493, 4.012, 12.138], [5.062, 6.652, 15.023], [6.244, 7.22, 13.495], [8.265, 2.161, 19.326], [3.631, 0.723, 12.528], [1.314, 0.18, 16.898], [4.526, 3.456, 18.735], [2.926, 6.755, 16.962], [2.544, 9.28, 12.77], [2.299, 3.273, 12.252], [3.361, 7.504, 14.241], [3.938, 9.833, 14.524], [9.795, 8.513, 15.857], [8.753, 7.813, 15.289], [3.276, 8.782, 13.906], [2.101, 7.8, 17.105], [6.892, 6.705, 18.365], [8.343, 8.25, 14.072], [2.977, 0.593, 15.799], [7.431, 7.754, 13.178]]}, "structure_after_r2SCAN": {"cell_angstrom": [10.5, 10.5, 29.0], "elements": "O Si O O Si Si O O O O O Si O Si O Si O O Si O O O O Si Si O Si O Si O Si O O O Si Si O O Si O O O Si O Si O Si Si Si O O O Si Si O O O Si O O O O O O O Si O O O O O O O O O Hf Hf O O O O O O O O Hf O O O O O O O Hf O O O O O O Hf Hf O O O O Hf O Hf Hf O O O Hf Hf O O O O Hf O O O Hf O Hf O O O Hf Hf Hf O Hf O Hf O Hf Hf Hf Hf O O Hf In In O O In O O B O O O O O B B O O O In B", "tags": "10000011001001100010110110111100101010111001000100110000111000100000101021221112222212211222121221111221111112211112122111212222222222111122111111111111111111111111", "positions_angstrom": [[8.399, 9.39, 9.687], [5.124, 1.172, 6.272], [5.323, 3.706, 8.61], [8.865, 1.651, 5.975], [7.66, 2.62, 6.494], [10.136, 1.412, 6.945], [8.1, 1.261, 12.197], [5.47, 1.424, 12.79], [8.237, 4.099, 6.242], [4.528, 6.225, 8.616], [0.663, 7.92, 12.408], [8.641, 9.618, 8.102], [7.549, 8.554, 5.251], [6.683, 4.116, 14.527], [6.725, 4.079, 12.925], [0.167, 6.698, 8.636], [8.772, 8.165, 7.4], [3.753, 8.69, 9.077], [2.888, 10.022, 9.488], [9.89, 0.076, 7.824], [8.747, 3.807, 10.061], [4.648, 1.484, 17.433], [0.75, 8.021, 7.84], [0.285, 6.554, 11.646], [1.185, 9.338, 11.914], [2.434, 0.303, 8.136], [7.224, 8.759, 10.628], [7.87, 7.904, 11.829], [2.03, 4.289, 10.872], [3.355, 4.305, 10.005], [5.025, 7.752, 8.661], [9.002, 6.321, 5.432], [6.297, 1.888, 10.332], [10.246, 2.674, 7.974], [9.685, 1.205, 11.872], [6.013, 2.256, 8.807], [0.052, 10.427, 12.304], [3.163, 4.462, 7.213], [9.984, 2.916, 9.561], [1.679, 5.733, 11.465], [6.39, 9.96, 11.311], [3.552, 1.296, 5.892], [1.809, 5.321, 6.911], [3.6, 0.614, 10.422], [9.44, 5.14, 6.46], [1.423, 5.681, 8.464], [2.34, 0.419, 6.526], [1.268, 2.866, 13.386], [8.935, 7.883, 5.792], [7.305, 10.165, 7.378], [1.604, 9.449, 10.364], [10.3, 2.486, 12.737], [4.047, 4.688, 8.605], [1.264, 8.144, 6.291], [5.156, 1.198, 7.91], [0.493, 4.634, 6.19], [6.22, 7.867, 9.74], [6.548, 1.027, 11.682], [9.925, 1.463, 10.304], [9.471, 5.82, 7.938], [0.996, 1.225, 6.121], [10.416, 8.448, 5.387], [9.736, 5.729, 12.504], [2.024, 6.709, 6.044], [6.22, 2.295, 5.782], [6.49, 9.203, 6.33], [7.465, 2.416, 8.098], [5.609, 8.139, 7.185], [10.267, 6.969, 10.154], [2.268, 9.375, 6.004], [0.83, 3.617, 10.092], [5.518, 10.246, 5.595], [4.601, 5.975, 23.57], [10.437, 10.847, 18.691], [7.085, 11.224, 21.803], [8.56, 4.225, 23.189], [5.086, 3.434, 16.716], [10.06, 8.136, 18.416], [10.174, 4.789, 17.147], [1.835, 4.221, 21.804], [4.603, 9.473, 23.567], [7.082, 4.226, 21.807], [9.808, 4.233, 21.602], [4.603, 2.474, 23.567], [5.408, 5.026, 15.184], [5.97, 5.975, 22.097], [4.56, 11.226, 21.61], [6.296, 2.736, 15.3], [8.178, 9.751, 19.825], [1.835, 7.721, 21.806], [2.161, 2.469, 23.617], [9.855, 2.476, 23.556], [0.988, 3.976, 14.498], [0.722, 5.972, 22.089], [0.336, 2.441, 20.038], [7.415, 9.476, 23.618], [2.16, 5.969, 23.619], [8.6, 5.6, 19.163], [6.027, 2.336, 20.014], [1.687, 3.719, 18.248], [4.561, 0.84, 19.43], [0.725, 9.47, 22.086], [4.557, 7.727, 21.611], [2.158, 1.608, 13.916], [5.395, 9.462, 19.828], [3.196, 3.263, 16.019], [8.974, 1.034, 19.765], [2.587, 6.123, 16.423], [8.525, 7.808, 19.495], [0.725, 2.471, 22.086], [7.416, 2.474, 23.617], [8.079, 4.743, 15.08], [4.419, 7.511, 17.046], [0.57, 9.433, 17.261], [6.742, 4.194, 19.369], [2.161, 9.472, 23.617], [3.19, 2.398, 19.886], [7.084, 7.724, 21.807], [1.838, 11.222, 21.801], [1.596, 4.478, 16.291], [2.793, 10.476, 19.119], [8.716, 7.358, 15.887], [9.854, 5.977, 23.563], [10.189, 4.319, 19.219], [9.855, 9.473, 23.558], [8.561, 7.723, 23.19], [4.555, 4.23, 21.612], [9.808, 7.725, 21.602], [7.413, 5.974, 23.62], [3.306, 4.22, 23.196], [8.562, 11.223, 23.187], [5.972, 2.474, 22.096], [9.811, 11.225, 21.602], [3.308, 11.22, 23.193], [3.522, 6.397, 19.406], [8.396, 5.67, 16.773], [6.886, 4.43, 17.426], [5.126, 7.562, 19.081], [3.307, 7.72, 23.196], [5.973, 9.475, 22.095], [1.7, 1.567, 18.735], [0.965, 5.576, 20.016], [6.091, 6.004, 20.071], [3.046, 4.536, 19.736], [8.43, 4.34, 11.957], [5.041, 7.051, 14.967], [6.53, 7.408, 13.707], [8.467, 2.934, 19.24], [3.541, 1.12, 12.358], [1.533, 0.844, 16.832], [4.712, 4.172, 18.595], [3.026, 7.347, 16.87], [2.55, 9.655, 12.807], [2.306, 3.293, 12.167], [3.396, 7.783, 14.05], [3.978, 10.028, 14.653], [9.975, 9.336, 15.685], [9.055, 8.457, 15.159], [3.304, 9.109, 13.899], [2.193, 8.382, 17.019], [7.018, 7.551, 18.24], [8.54, 8.711, 13.929], [3.251, 1.079, 15.736], [7.619, 7.99, 13.198]]}, "run_times": ["melt and quench of 2 cells with the learned potential PET-MAD, 64 runs (164 atoms): 2,041 to 6,182 s each on 4 vCPUs (AMD EPYC, Intel Xeon).", "r²SCAN relaxation, 128 runs (164 atoms): 115 to 1,090 s each on 16 vCPUs (AMD EPYC, Intel Xeon).", "HSE06 single point, 4 runs (164 atoms): 442 to 849 s each on 16 vCPUs (AMD EPYC, Intel Xeon)."]}